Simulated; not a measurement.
{"material": "amorphous Ge₃₄As₃₀Te₂₂Se₁₄", "family": "selector and phase-change alloys", "design": {"base": "Ge", "second": "Se", "second_percent": 14, "third": "Te", "third_percent": 22, "fourth": "As", "fourth_percent": 30}, "nominal_atomic_percent": {"As": 30.0, "Ge": 34.0, "Se": 14.0, "Te": 22.0}, "method": "One cell of this glass, which learned potentials quenched from the melt and DFT then relaxed. One cell's values scatter about the glass's. The melts were cooled under a load, which was chosen to bring six trial glasses near their measured densities. So fast a quench leaves more disorder than a real glass has, and the composition may really crystallise or unmix. VASP then calculated the cells in r²SCAN+rVV10 at one k-point, without spin. A cell counts as relaxed if no force is over 0.15 eV/Å. A learned potential proposes how the ions follow a strain or a field, and directions in which it slides are pinned. That can leave one cell's modulus a fifth too high. The moduli are Voigt's averages, an upper bound. Neighbours are counted within 0.4 Å of the sum of their covalent radii but not across four-membered rings, and their means are over the atoms. The mean bond length averages each kind of bond's median. The formation energy is from the elements' crystals and molecules, whose runs had their own cutoff and k-meshes, with no correction. The electrons' responses are plain r²SCAN's. The spectrum is of independent electrons on a finer mesh, with the empty bands raised by HSE06's shift. Tauc's line is fitted where α is 100,000 to 400,000 per cm. The index is at 1550 nm, from that spectrum alone. The index leaves out the defects' absorption, below the Tauc gap or under 0.25 eV in r²SCAN. A nearly gapless cell's index can be a fifth from the others'.", "check_against_measurements": {"summary": "Against measurements on chalcogenide films and glasses, this method's mean error, and its root-mean-square error in a change, were: density 3% low and 4% (32 cases, and 1 with no value); Young's modulus 14% low and 20% (32 cases); index 7% high and 11% (18 cases); dielectric constant κ 4% high and 24% (8 cases, and 2 with no value); Tauc gap 22% low and 29% (27 cases). Over amorphous materials of all sorts, they were 1% high and 2% for 50 bond lengths, and 1% high and 13% for 53 coordination numbers. Between like materials the Tauc gap did no better than predicting no change. There were too few cases to judge dielectric constant κ. No formation energy or thermal conductivity was compared.", "properties": {"density": {"bar": "met", "least_change_taken_as_resolved": "10%"}, "Young's modulus": {"bar": "missed, with an error in a change of 20%, against a bar of 13% and 44% for predicting no change", "least_change_taken_as_resolved": "22%"}, "refractive index": {"bar": "missed, with an error in a change of 11%, against a bar of 3.5% and 22% for predicting no change", "least_change_taken_as_resolved": "13%"}, "mean bond length": {"bar": "missed, with an error in a change of 2.7% among films, against a bar of 2% and 22% for predicting no change", "least_change_taken_as_resolved": "4%"}, "mean coordination number": {"bar": "missed, with an error in a change of 13% (15% among films), against a bar of 10% and 69% for predicting no change", "least_change_taken_as_resolved": "17%"}}, "failed": {"Tauc gap, between like materials": "an error in a change of 29%, against a bar of 9% and 24% for predicting no change"}}, "atoms_in_the_cell": {"As": 30, "Ge": 34, "Se": 14, "Te": 22}, "density_g_per_cm3": 5.073, "youngs_modulus_gpa": 29.235, "mean_coordination": 2.96, "mean_bond_length_angstrom": 2.533, "formation_energy_ev_per_atom": 0.028, "static_dielectric_constant": 20.471, "refractive_index": 4.174, "tauc_gap_ev": 0.713, "bulk_modulus_gpa": 20.837, "shear_modulus_gpa": 11.545, "electronic_dielectric_constant": 13.996, "hse06_gap_between_levels_at_gamma_ev": 0.8, "failures": [], "structure_from_the_learned_potential": {"cubic_cell_side_angstrom": 14.147, "positions_angstrom": {"As": [[3.764, 2.266, 14.038], [1.45, 13.066, 11.851], [13.091, 0.657, 8.85], [5.359, 3.337, 12.528], [6.16, 1.899, 6.105], [10.515, 7.405, 1.787], [0.475, 12.026, 5.141], [1.753, 13.768, 6.326], [2.548, 9.656, 10.338], [12.586, 11.654, 6.533], [0.45, 11.263, 12.991], [12.972, 4.287, 0.391], [8.355, 6.083, 0.209], [13.308, 8.809, 4.49], [13.663, 11.508, 8.728], [6.573, 6.358, 11.269], [10.378, 11.099, 0.166], [0.441, 6.769, 11.751], [1.823, 4.158, 2.952], [12.131, 0.629, 4.953], [11.918, 5.307, 12.558], [5.453, 13.692, 6.546], [13.179, 2.789, 5.484], [7.559, 7.954, 12.956], [8.805, 5.554, 10.41], [0.381, 6.813, 3.583], [6.421, 3.601, 2.384], [11.547, 13.807, 7.145], [11.4, 2.397, 9.355], [5.279, 1.528, 1.702]], "Ge": [[4.908, 10.124, 10.683], [7.045, 1.544, 12.367], [1.529, 9.705, 5.114], [3.87, 2.595, 5.551], [1.077, 0.665, 13.649], [6.283, 4.748, 0.231], [7.486, 12.701, 9.536], [11.478, 3.6, 7.159], [3.739, 1.107, 3.589], [11.052, 9.186, 3.468], [0.894, 4.791, 13.282], [6.371, 8.283, 9.729], [12.83, 6.371, 1.784], [9.313, 7.846, 11.236], [1.598, 11.551, 1.175], [4.934, 7.957, 4.064], [8.426, 7.081, 3.881], [2.781, 4.397, 0.685], [4.086, 12.808, 12.708], [11.457, 8.904, 14.144], [3.195, 5.041, 9.213], [5.656, 2.33, 8.452], [12.947, 7.415, 6.5], [7.688, 10.658, 4.375], [2.402, 9.262, 7.811], [10.053, 1.811, 4.563], [5.552, 7.691, 7.447], [2.487, 2.99, 7.66], [12.263, 12.343, 13.253], [9.523, 4.768, 12.625], [12.82, 3.743, 10.825], [0.44, 1.635, 7.153], [8.577, 2.586, 1.874], [8.583, 11.667, 11.67]], "Se": [[9.442, 8.957, 5.301], [1.729, 12.435, 8.323], [8.541, 0.564, 3.181], [3.594, 1.398, 9.129], [3.437, 13.031, 0.964], [0.363, 5.763, 5.78], [3.85, 4.602, 4.209], [3.256, 6.882, 7.403], [4.841, 10.45, 13.029], [11.446, 8.751, 11.735], [8.569, 9.119, 9.336], [5.7, 4.641, 8.862], [5.112, 12.231, 9.571], [9.274, 2.745, 6.612]], "Te": [[2.974, 7.354, 11.454], [0.929, 2.655, 11.711], [10.545, 3.845, 2.991], [4.373, 6.447, 0.71], [5.325, 9.885, 6.058], [2.632, 9.592, 2.669], [13.981, 8.414, 0.534], [14.119, 5.485, 9.409], [13.901, 12.759, 2.664], [13.909, 8.764, 8.625], [6.642, 6.078, 5.698], [7.086, 13.326, 13.381], [1.236, 1.559, 2.888], [7.954, 12.859, 6.888], [9.396, 2.216, 13.371], [10.894, 12.905, 11.055], [10.726, 6.128, 6.922], [4.711, 12.875, 4.126], [10.281, 11.584, 2.747], [7.717, 1.312, 9.818], [12.588, 0.477, 0.234], [6.893, 8.863, 2.404]]}}, "structure_relaxed_by_dft": {"cubic_cell_side_angstrom": 14.136, "positions_angstrom": {"As": [[3.898, 2.245, 13.849], [1.317, 13.054, 11.92], [13.157, 0.743, 8.854], [5.577, 3.415, 12.471], [6.142, 1.916, 6.095], [10.421, 7.301, 1.905], [0.475, 12.05, 5.193], [1.808, 13.698, 6.423], [2.538, 9.674, 10.454], [12.601, 11.655, 6.588], [0.311, 11.166, 12.975], [12.943, 4.293, 0.349], [8.483, 6.045, 0.04], [13.337, 8.783, 4.512], [13.63, 11.497, 8.799], [6.619, 6.387, 11.162], [10.231, 11.03, 0.241], [0.522, 6.774, 11.721], [1.861, 4.199, 2.871], [11.901, 0.656, 4.995], [11.984, 5.406, 12.487], [5.483, 13.68, 6.507], [13.123, 2.734, 5.41], [7.537, 7.95, 12.914], [8.851, 5.756, 10.202], [0.367, 6.739, 3.548], [6.928, 3.09, 2.244], [11.557, 13.81, 7.246], [11.403, 2.427, 9.296], [5.301, 1.386, 1.563]], "Ge": [[4.9, 10.16, 10.747], [7.266, 1.607, 12.302], [1.559, 9.725, 5.125], [3.848, 2.599, 5.496], [1.142, 0.675, 13.774], [6.541, 4.536, 0.32], [7.496, 12.606, 9.506], [11.487, 3.667, 7.11], [3.741, 1.156, 3.481], [11.044, 9.148, 3.518], [0.94, 4.812, 13.286], [6.334, 8.37, 9.708], [12.741, 6.305, 1.838], [9.263, 8.016, 11.156], [1.357, 11.539, 1.171], [4.908, 8.024, 4.046], [8.381, 7.088, 3.959], [2.9, 4.329, 0.625], [3.894, 12.936, 12.667], [11.32, 8.849, 0.07], [3.178, 4.993, 9.239], [5.592, 2.281, 8.453], [13.017, 7.403, 6.504], [7.764, 10.75, 4.312], [2.368, 9.335, 7.943], [9.81, 1.869, 4.649], [5.471, 7.774, 7.454], [2.443, 3.029, 7.587], [12.177, 12.249, 13.319], [9.606, 4.852, 12.362], [12.791, 3.781, 10.791], [0.449, 1.631, 7.069], [8.889, 1.556, 1.551], [8.602, 11.754, 11.704]], "Se": [[9.416, 9.005, 5.366], [1.702, 12.426, 8.477], [8.198, 0.39, 3.837], [3.493, 1.439, 9.152], [3.191, 13.05, 0.931], [0.402, 5.703, 5.751], [3.847, 4.635, 4.195], [3.187, 6.945, 7.505], [4.801, 10.573, 13.063], [11.399, 8.831, 11.774], [8.485, 9.342, 9.288], [5.663, 4.613, 8.801], [5.132, 12.159, 9.483], [9.203, 3.006, 6.644]], "Te": [[3.042, 7.345, 11.524], [0.827, 2.647, 11.745], [10.441, 3.523, 2.752], [4.617, 6.272, 0.746], [5.269, 9.946, 6.047], [2.569, 9.62, 2.626], [13.822, 8.454, 0.66], [0.008, 5.478, 9.366], [13.735, 12.913, 2.726], [13.902, 8.729, 8.686], [6.55, 6.1, 5.763], [7.188, 13.428, 13.399], [1.165, 1.624, 2.989], [8.008, 12.847, 6.847], [9.711, 2.355, 12.887], [10.963, 12.929, 11.083], [10.751, 6.195, 6.871], [4.699, 12.901, 4.076], [10.273, 11.58, 2.814], [7.673, 1.243, 9.725], [12.579, 0.372, 0.4], [6.921, 8.88, 2.408]]}}, "run_times": ["melt and quench on a learned NEP in LAMMPS, and an anneal on PET-MAD-S 1.6, 6 runs (100 atoms): 1,111 to 1,426 s each on 4 vCPUs (AMD EPYC).", "r²SCAN+rVV10 relaxation in VASP, 6 runs (100 atoms): 570 to 977 s each on 16 vCPUs (AMD EPYC, Intel Xeon).", "r²SCAN response to a field in VASP, 3 runs (100 atoms): 2,657 to 3,434 s each on 16 vCPUs (AMD EPYC, Intel Xeon).", "r²SCAN+rVV10 force constants in VASP, 3 runs (100 atoms): 436 to 949 s each on 16 vCPUs (AMD EPYC, Intel Xeon).", "r²SCAN+rVV10 elastic constants in VASP, 6 runs (100 atoms): 655 to 1,933 s each on 16 vCPUs (AMD EPYC, Intel Xeon).", "HSE06 levels in VASP, 4 runs (100 atoms): 160 to 225 s each on 16 vCPUs (AMD EPYC).", "r²SCAN optical spectrum in VASP, 4 runs (100 atoms): 485 to 836 s each on 16 vCPUs (AMD EPYC, Intel Xeon).", "r²SCAN response to a field in VASP, with no result: 72 s on 16 vCPUs (Intel Xeon)."]}